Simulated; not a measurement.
{"formula": "MoSe2", "space_group": "P6_3/mmc", "property": "core-level shift in X-ray photoemission", "of": {"line": "Mo 3d", "reference": "molybdenum, in space group 229"}, "method": {"name": "r²SCAN without spin–orbit coupling, with a core electron taken out of one atom in a supercell of 54 atoms, and the valence electrons relaxed (ΔSCF). Our own script subtracts the reference crystal's result", "program": "VASP 6.6.1, with our DFT code and pydefect 0.10.1 for a charged supercell's images", "known_error": "In our tests on 31 lines of mostly covalent crystals with a gap and no oxygen or halogen, it missed the measured shifts by 0.3 eV on average, usually too high, and by about 0.9 in diamond, AlN and ZnS, while in ionic oxides most shifts were about 1 eV too high."}, "notes": ["The hole leaves the supercell charged. The screening part includes a correction of +0.12 eV for its periodic images, with the electrons' permittivity of 6.8 to 16.0 that our DFT code gives in r²SCAN.", "Counted from the valence band's top, as the known error's measurements of such crystals are too, a shift tells as much of that top as of the atom's charge. Counted from the Fermi level, as most spectra are, the line would lie higher by up to that top's real distance from the conduction band. The top is r²SCAN's, whose error differs between kinds of state, so a small shift between two crystals with unlike tops may be the functional's.", "A positive shift is a higher binding energy than the reference's. The initial-state part is from the level's depth in the ground state, and the screening part is positive where the hole is screened less well than in the reference. Satellites, vibrations and surfaces are left out.", "The level's depth is from the crystal's own cell, and the screening part from two runs of the supercell with the same settings, with the hole and without. There the hole's atom is a species of its own, and the others may have softer PAW files.", "The reference was calculated at its measured structure."], "caution": "The crystal's structure or ground state is in some doubt; see the notes after the results.", "values": {"binding_energy_from_the_valence_band_top_eV": 228.24, "binding_energy_shift_eV": 0.34, "initial_state_part_eV": 0.21, "screening_part_eV": 0.13, "counted_from": "the valence band's top", "reference_counted_from": "the Fermi level"}, "structure": {"cell": {"a": 3.305, "c": 13.092}, "sites": [["Mo", "2c", "1/3", "2/3", 0.25], ["Se", "4f", "1/3", "2/3", 0.6234]], "relaxed_in": "r²SCAN+rVV10", "starting_structure": "a calculated one from the Materials Project"}, "ground_state": {"method": "r²SCAN+rVV10", "program": "our DFT code", "energy_above_hull_meV_per_atom": 0, "magnetic_order": "none"}, "notes_on_the_results": {"notes": ["The remaining notes are on the crystal's structure and ground state.", "At its size, the gap in r²SCAN+rVV10 is typically 20 to 40% too narrow, by our tests, and can be under half the real one."]}, "run_times": {"this_property": ["Our DFT code, r²SCAN DFPT permittivity and Born charges with their ground state (6 atoms, 363 k-points, 363-point k-mesh for the density and further k-points of its own for the field's response): 10 s on 16 vCPUs (AMD EPYC).", "pydefect, image-charge correction: 2 s on 4 vCPUs (AMD EPYC).", "Its runs, timed or not, include those on its reference."]}}